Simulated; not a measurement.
{"formula": "InCrCl2F", "space_group": "P4/mmm", "property": "relaxed structure and formation energy", "method": {"name": "r²SCAN+U (U = 1 eV on Cr)", "program": "dft", "known_error": "On oxides and halides with a U in our tests, it missed measured formation enthalpies by 0.03 eV per atom and volumes by 1% on average. Its competing phases and elements may have used any of our builds. Put on one zero, their energies agreed within 0.13 meV per atom in nine of ten, but about one magnetic run in fifty ended in another state."}, "notes": ["A learned potential took the relaxation's first steps, and DFT finished it. No distortion of lower symmetry was looked for, except any that an order of spins or orbitals brings, so the crystal may be unstable against one.", "The hull is built from a list of measured and predicted phases of these elements, in the same method. Most of those were relaxed by a learned potential and then loosely by DFT, which in a few left the potential's cell as it was.", "The energies of the metals with a U, and of O₂, F₂ and Cl₂, each have a shift that is fitted to measured formation enthalpies.", "In our tests on fluorides of Cr and Co, the method favoured the metal's higher valence by about 0.2 eV per metal atom, which bears on the energy above the hull.", "The formation energy is relative to tetragonal In, Cr's fitted energy, Cl₂'s fitted energy and F₂'s fitted energy.", "Our list of phases has no other structure of this formula, so none was compared.", "Its gap is called direct or indirect in the zone of the magnetic cell, which is twice as large as the crystal's primitive cell and folds its bands.", "In our tests on five chlorides and bromides, the gap in r²SCAN with a U was up to 1.5 eV too narrow. We have tested no fluoride, whose gap may be several eV too narrow.", "r²SCAN+U can choose the wrong magnetic order, or give one to a crystal that really has none."], "caution": "Some of these results are doubtful; see the notes after them.", "structure": {"cell": {"a": 5.218, "c": 3.917}, "sites": [["In", "1a", 0, 0, 0], ["Cr", "1d", 0.5, 0.5, 0.5], ["Cl", "2e", 0, 0.5, 0.5], ["F", "1c", 0.5, 0.5, 0]], "relaxed_in": "r²SCAN+U (U = 1 eV on Cr)", "before_relaxation": {"source": "a calculated one from the Alexandria database", "space_group": "P4/mmm", "cell": {"a": 5.282, "c": 4.008}, "sites": [["In", "1a", 0, 0, 0], ["Cr", "1d", 0.5, 0.5, 0.5], ["Cl", "2e", 0, 0.5, 0.5], ["F", "1c", 0.5, 0.5, 0]]}}, "values": {"formation_energy_eV_per_atom": -1.588, "energy_above_hull_meV_per_atom": 23, "band_gap_eV": 0.13, "gap_is_direct": false, "least_direct_gap_eV": 1.35, "density_g_per_cm3": 4.0, "volume_Å3_per_atom": 21.33, "magnetic_order": "antiferromagnetic", "kind_of_order_is_decided_in_this_method": true, "net_moment_μB_per_formula_unit": 0.0, "dimensions_of_bonding": 3, "is_polar": false, "nearest_neighbours_Å": {"Cr–F": 1.96, "Cr–Cl": 2.61, "In–Cl": 3.26}, "neighbours": {"In": "8 Cl at 3.26 Å [InCl₈ cube]", "Cr": "2 F at 1.96 Å (180° apart) and 4 Cl at 2.61 Å [CrF₂Cl₄ octahedron]", "Cl": "2 Cr at 2.61 Å (180° apart) and 4 In at 3.26 Å", "F": "2 Cr at 1.96 Å (180° apart)"}, "shortest_distances_of_other_pairs_Å": {"In–In": 3.92, "Cr–Cr": 3.92}, "lowest_mixture_of_other_formulas": [{"formula": "CrCl2", "space_group": "Cmc2_1", "share_of_atoms": 0.4, "formation_energy_eV_per_atom": -1.352, "structure_is_by_analogy": true}, {"formula": "InCl", "space_group": "P2_13", "share_of_atoms": 0.267, "formation_energy_eV_per_atom": -0.968, "structure_is_from": "the Materials Project"}, {"formula": "CrF3", "space_group": "R-3c", "share_of_atoms": 0.267, "formation_energy_eV_per_atom": -3.044, "structure_is_from": "the Materials Project"}, {"formula": "In", "share_of_atoms": 0.067}], "energy_above_that_mixture_meV_per_atom": 23}, "notes_on_the_results": {"notes": ["Through its 8 Cl, In shares faces with 2 In, edges with 4 In and 8 Cr, and corners with 8 In. Through its 4 Cl and 2 F, Cr shares edges with 8 In, and corners with 6 Cr (Cr–F/Cl–Cr 180°).", "The CrCl₂ in the mixture lies 4 meV per atom below a measured form, which is in space group Pnnm (COD 2310476).", "Occupations of the d shells' natural orbitals, out of 1 for each spin, with U = 1 eV on Cr: Cr, majority 0.99 × 3, 0.97, 0.19 and minority 0.12, 0.08, 0.05 × 2, 0.03.", "The electrons with a U may settle in several states, and this is the lowest that a search found in this cell."]}, "run_times": {"relaxation_and_ground_state": ["The learned potential PET-OMat, first guess at the structure, which DFT may not use (5 atoms): 8 s on 4 vCPUs (AMD EPYC).", "r²SCAN+U single point, 13 runs (spin-polarised): from 7 s (5 atoms, 72 k-points) to 17 s (10 atoms, 96 k-points, light settings) on 4 vCPUs (Intel Xeon), summing to 2.5 min.", "r²SCAN+U search for the lowest filling of the orbitals, 2 runs (spin-polarised, light settings): 6 s (10 atoms, 18 k-points) and 7 s (5 atoms, 36 k-points) on 4 vCPUs (Intel Xeon).", "r²SCAN+U relaxation (5 atoms, 350 k-points, spin-polarised, 5 steps): 30 s on 4 vCPUs (Intel Xeon).", "r²SCAN+U relaxation, 2 runs (spin-polarised): 9 s (10 atoms, 392 k-points, 4 steps) and 34 s (5 atoms, 784 k-points, 3 steps) on 16 vCPUs.", "r²SCAN+U single point with band energies, 2 runs (10 atoms, 392 k-points, spin-polarised): 11 s (bands at 6 k-points) and 21 s (bands at 77 k-points) on 16 vCPUs (Intel Xeon).", "Together these used 33 vCPU-minutes."]}}